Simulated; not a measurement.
{"subject": "Diffusion of Pb along the Σ3 (112)[1-10] symmetric tilt boundary of Mo (bcc)", "series": ["Solutes and the host's own atoms diffusing along the Σ3 (112)[1-10] symmetric tilt boundary of Mo (bcc), in which the moving element changes", "Diffusion of Pb along grain boundaries of Mo (bcc), in which the boundary changes", "Diffusion of Pb along the Σ3 (112)[1-10] symmetric tilt boundary of metals, in which the host changes"], "method": "Plane-wave PAW r²SCAN, at a cutoff of 450 eV, with no spin–orbit coupling, zero-point energy, tunnelling or entropy. The periodic cell has 120 sites and one defect, 8.9 Å from its images. Its size is fixed, as are the atoms at its second boundary, 12.9 Å away. The perfect crystal's cell has 128 sites, and meshes that are about as dense. A learned potential proposed the defect's forms and the hops between them, some of several atoms at once, within about 4.5 Å of the boundary. An optimiser of ours then relaxed on r²SCAN's forces the forms that might be lowest, and the forms and saddles of the lowest routes, aiming at 0.03 eV/Å, on 6 k-points and with a Gaussian smearing of 0.25 eV. Those runs had no spin. It passed by those of the host's hops that the potential, corrected by the case's DFT results, put about 0.3 eV or more under their route's top. Hops in which atoms pass from site to site in a ring round the cell were left out. Each relaxed hop was traced from end to end, in steps that move no atom by more than about 1 Å, so a short one may have no points but its ends and its top. No frequencies were calculated. Each energy is a single point on 30 k-points, with a search for lower electronic states, extrapolated from a smearing of 0.15 eV. There the program solves a few k-points and interpolates to the rest, and the search's trials take a coarser mesh. The other methods are such single points on r²SCAN's deciding structures, on 30 k-points, scaled to their own volume of Mo: PBEsol (300 eV, lengths × 0.9932) and RPBE (300 eV, lengths × 1.008). Lengths, charges and moments are r²SCAN's. A route is a chain of hops that carries Pb on without end, at least partly along the named direction, and its migration barrier is its highest point over that defect's lowest form. A guest and its vacancy or extra atom travel together, within about half the cell's width, so routes on which they part are left out. Each activation energy counts from the lowest state in its own cell, so where the boundary binds the mover it can have a higher one than the crystal and still carry more. An activation energy adds the cost of forming that defect from the lowest state of Pb in the same cell, with the host's atoms taken from or given to the perfect crystal.", "known_errors": "In random cases without a gap, a second search, twice as hard and on another potential, changed the easiest direction's value by 0.03 eV on average (2% of the mean value), and by over 0.1 eV in 4 of 32, and the other direction's by 0.02 eV on average (1% of the mean value), and by over 0.1 eV in 3 of 32. In tests, mostly of metals' grain boundaries, a new search in a cell of about twice the area changed the easiest direction's value by 0.15 eV on average (8% of the mean value), and by over 0.1 eV in 7 of 12, and the other direction's by 0.13 eV on average (6% of the mean value), and by over 0.1 eV in 3 of 11. One ordered boundary or interface at 0 K isn't a real one, which is more disordered and has many routes.", "lab_check": "This sort missed its lab check, of activation energies in metals. Differences between guests in one metal were off by 0.41 eV, or 148% of their measured size. Differences between metals' self-diffusion were off by 0.50 eV, or 54% of their measured size. Most guests' measurements are of the triple product, which includes segregation, and were compared with the route's top over the guest in the perfect crystal. The median of three of our higher-energy boundaries stood for a polycrystal. Each was taken in its easiest direction, though a real polycrystal needs the harder ones too.", "clean_boundary": {"method": "r²SCAN", "crystal": "bcc", "sigma": 3, "disorientation_deg": 60.0, "energy_J_m2": 0.627, "excess_volume_A": 0.07, "work_of_separation_J_m2": 5.64, "roomiest_hole_radius_A": 1.95, "roomiest_hole_radius_in_the_bulk_A": 1.76, "repeat_in_coincidence_cells": 1, "found_by": "A search of 3,682 trials on interatomic potentials, ranked by the learned PET-MAD, varied the grains' slide, the boundary's number of atoms and its repeat, at the crystal's composition. r²SCAN relaxed the lowest candidates, and this is the lowest of those that ended soundly, or the simplest that ties with it."}, "in_the_perfect_crystal": [{"defect": "Pb on a site", "searched": {"PET-MAD": {"starts": 5, "forms": 1}, "r²SCAN": {"forms": 1}}, "forms": [{"form": "A", "Pb": {"neighbours_A": {"Mo": [2.82, 2.82, 2.82, 2.82, 2.82, 2.82, 2.82, 2.83, 3.15, 3.15, 3.15, 3.15, 3.15, 3.15]}, "next_atom_beyond_those_A": 4.47, "Voronoi_volume_A3": 16.9, "from_the_nearest_Mo_site_A": 0.0, "Bader_charge_e": -0.39}, "over_the_lowest_form_eV": {"r²SCAN": 0.0}}], "lowest_form_over_the_lowest_state_of_Pb_here_eV": {"r²SCAN": 0.0, "PBEsol": 0.0, "RPBE": 0.0}}, {"defect": "Pb in place of Mo, with one Mo vacancy", "searched": {"PET-MAD": {"starts": 25, "forms": 6, "paths": 14}, "r²SCAN": {"forms": 2, "paths": 2}}, "forms": [{"form": "A", "Pb": {"neighbours_A": {"Mo": [2.76, 2.76, 2.76, 2.92, 2.92, 2.93, 2.97, 2.97, 2.97, 3.12, 3.37, 3.37, 3.37]}, "next_atom_beyond_those_A": 4.13, "Voronoi_volume_A3": 19.2, "from_the_nearest_Mo_site_A": 0.39, "Bader_charge_e": -0.32}, "emptiest_Mo_site_before_it_was_emptied": {"neighbours_A": {"Mo": [2.73, 2.73, 2.73, 2.73, 2.73, 2.73, 2.73, 2.73, 3.15, 3.15, 3.15, 3.15, 3.15, 3.15]}, "next_atom_beyond_those_A": 4.46, "Voronoi_volume_A3": 15.6}, "nearest_atom_to_that_site_now_A": 2.34, "Pb_to_that_A": 2.34, "over_the_lowest_form_eV": {"r²SCAN": 0.0}}, {"form": "B", "Pb": {"neighbours_A": {"Mo": [2.82, 2.82, 2.82, 2.82, 2.82, 2.83, 2.84, 2.84, 3.13, 3.13, 3.14, 3.14, 3.17, 3.17]}, "next_atom_beyond_those_A": 4.46, "Voronoi_volume_A3": 16.9, "from_the_nearest_Mo_site_A": 0.03, "Bader_charge_e": -0.38}, "emptiest_Mo_site_before_it_was_emptied": {"neighbours_A": {"Mo": [2.73, 2.73, 2.73, 2.73, 2.73, 2.73, 2.73, 2.73, 3.15, 3.15, 3.15, 3.15, 3.15, 3.15]}, "next_atom_beyond_those_A": 4.46, "Voronoi_volume_A3": 15.6}, "nearest_atom_to_that_site_now_A": 2.67, "Pb_to_that_A": 4.43, "over_the_lowest_form_eV": {"r²SCAN": 0.93}}], "lowest_form_over_the_lowest_state_of_Pb_here_eV": {"r²SCAN": 2.08, "PBEsol": 2.03, "RPBE": 1.82}, "main_hops": [{"hop": 1, "between_forms": ["A", "A"], "atoms_that_move_A": [["Pb", 1.96]], "Pb_at_the_top": {"neighbours_A": {"Mo": [2.74, 2.74, 2.74, 2.74, 2.75, 2.75]}, "next_atom_beyond_those_A": 3.42, "Voronoi_volume_A3": 20.6, "Bader_charge_e": -0.2}, "top_over_its_two_ends_eV": {"r²SCAN": [0.34, 0.34]}, "top_over_the_lowest_form_eV": {"r²SCAN": 0.34}}, {"hop": 2, "between_forms": ["A", "B"], "atoms_that_move_A": [["Mo", 2.67]], "Mo_at_the_top": {"neighbours_A": {"Mo": [2.61, 2.68, 2.69, 2.7, 2.71, 2.82, 3.15, 3.15], "Pb": [3.05]}, "next_atom_beyond_those_A": 3.6, "Voronoi_volume_A3": 19.2, "Bader_charge_e": 0.11}, "top_over_its_two_ends_eV": {"r²SCAN": [1.87, 0.95]}, "top_over_the_lowest_form_eV": {"r²SCAN": 1.87}}], "lowest_route_in_any_direction": {"hops_in_a_repeat": 7, "repeat_A": 2.74, "highest_hop": 2, "migration_barrier_eV": {"r²SCAN": 1.87, "PBEsol": 1.77, "RPBE": 1.71}}}, {"defect": "Pb as an interstitial, or on a site beside an interstitial Mo atom", "not_calculated": "The learned potential put this defect's forms, and any routes that it found, over 1 eV above another's."}], "at_the_boundary": [{"defect": "Pb on a site", "searched": {"PET-MAD": {"starts": 20, "forms": 4}, "r²SCAN": {"forms": 2}}, "forms": [{"form": "A", "Pb": {"height_A": 0.0, "neighbours_A": {"Mo": [2.82, 2.83, 2.83, 2.86, 2.86, 2.87, 2.87, 2.88, 3.13, 3.13, 3.14, 3.14, 3.25, 3.26]}, "next_atom_beyond_those_A": 4.43, "Voronoi_volume_A3": 17.4, "from_the_nearest_Mo_site_A": 0.08, "Bader_charge_e": -0.4}, "over_the_lowest_form_eV": {"r²SCAN": 0.0}}], "lowest_form_over_the_lowest_state_of_Pb_here_eV": {"r²SCAN": 0.0, "PBEsol": 0.0, "RPBE": 0.0}}, {"defect": "Pb in place of Mo, with one Mo vacancy", "searched": {"PET-MAD": {"starts": 111, "forms": 83, "paths": 203}, "r²SCAN": {"forms": 12, "paths": 8, "further_tops_looked_at": 5}}, "forms": [{"form": "A", "Pb": {"height_A": 0.68, "neighbours_A": {"Mo": [2.74, 2.74, 2.85, 2.94, 2.96, 2.96, 3.06, 3.06, 3.33, 3.34]}, "next_atom_beyond_those_A": 3.48, "Voronoi_volume_A3": 20.7, "from_the_nearest_Mo_site_A": 0.68, "Bader_charge_e": -0.24}, "emptiest_Mo_site_before_it_was_emptied": {"height_A": 1.36, "neighbours_A": {"Mo": [2.69, 2.71, 2.71, 2.72, 2.73, 2.73, 2.77, 2.77, 3.13, 3.14, 3.14, 3.17, 3.17]}, "next_atom_beyond_those_A": 3.85, "Voronoi_volume_A3": 15.9}, "nearest_atom_to_that_site_now_A": 2.04, "Pb_to_that_A": 2.04, "over_the_lowest_form_eV": {"r²SCAN": 0.0}}, {"form": "B", "Pb": {"height_A": 1.26, "neighbours_A": {"Mo": [2.74, 2.74, 2.75, 2.88, 2.89, 2.9, 3.05, 3.05, 3.09, 3.25, 3.39]}, "next_atom_beyond_those_A": 3.62, "Voronoi_volume_A3": 19.8, "from_the_nearest_Mo_site_A": 0.71, "Bader_charge_e": -0.32}, "emptiest_Mo_site_before_it_was_emptied": {"height_A": 1.36, "neighbours_A": {"Mo": [2.69, 2.71, 2.71, 2.72, 2.73, 2.73, 2.77, 2.77, 3.13, 3.14, 3.14, 3.17, 3.17]}, "next_atom_beyond_those_A": 3.85, "Voronoi_volume_A3": 15.9}, "nearest_atom_to_that_site_now_A": 2.03, "Pb_to_that_A": 2.03, "over_the_lowest_form_eV": {"r²SCAN": 0.03}}, {"form": "C", "Pb": {"height_A": 1.32, "neighbours_A": {"Mo": [2.74, 2.77, 2.78, 2.78, 2.94, 2.94, 2.96, 2.96, 3.21, 3.41, 3.44, 3.46, 3.46]}, "next_atom_beyond_those_A": 4.07, "Voronoi_volume_A3": 19.8, "from_the_nearest_Mo_site_A": 0.47, "Bader_charge_e": -0.31}, "emptiest_Mo_site_before_it_was_emptied": {"height_A": 1.36, "neighbours_A": {"Mo": [2.69, 2.71, 2.71, 2.72, 2.73, 2.73, 2.77, 2.77, 3.13, 3.14, 3.14, 3.17, 3.17]}, "next_atom_beyond_those_A": 3.85, "Voronoi_volume_A3": 15.9}, "nearest_atom_to_that_site_now_A": 2.26, "Pb_to_that_A": 2.26, "over_the_lowest_form_eV": {"r²SCAN": 0.04}}, {"form": "D", "Pb": {"height_A": 1.5, "neighbours_A": {"Mo": [2.77, 2.78, 2.81, 2.88, 2.93, 2.93, 2.94, 2.96, 2.98, 3.18, 3.36, 3.44]}, "next_atom_beyond_those_A": 3.8, "Voronoi_volume_A3": 19.6, "from_the_nearest_Mo_site_A": 0.43, "Bader_charge_e": -0.35}, "emptiest_Mo_site_before_it_was_emptied": {"height_A": 2.61, "neighbours_A": {"Mo": [2.71, 2.71, 2.72, 2.73, 2.73, 2.73, 2.73, 2.76, 3.14, 3.14, 3.14, 3.14, 3.15, 3.19]}, "next_atom_beyond_those_A": 4.44, "Voronoi_volume_A3": 15.6}, "nearest_atom_to_that_site_now_A": 2.29, "Pb_to_that_A": 2.29, "over_the_lowest_form_eV": {"r²SCAN": 0.29}}, {"form": "E", "Pb": {"height_A": 2.39, "neighbours_A": {"Mo": [2.76, 2.77, 2.78, 2.9, 2.92, 2.94, 2.95, 2.99, 3.0, 3.14, 3.36, 3.37, 3.4]}, "next_atom_beyond_those_A": 4.08, "Voronoi_volume_A3": 19.3, "from_the_nearest_Mo_site_A": 0.4, "Bader_charge_e": -0.34}, "emptiest_Mo_site_before_it_was_emptied": {"height_A": 1.36, "neighbours_A": {"Mo": [2.69, 2.71, 2.71, 2.72, 2.73, 2.73, 2.77, 2.77, 3.13, 3.14, 3.14, 3.17, 3.17]}, "next_atom_beyond_those_A": 3.85, "Voronoi_volume_A3": 15.9}, "nearest_atom_to_that_site_now_A": 2.31, "Pb_to_that_A": 2.31, "over_the_lowest_form_eV": {"r²SCAN": 0.31}}, {"form": "F", "Pb": {"height_A": 2.59, "neighbours_A": {"Mo": [2.75, 2.75, 2.77, 2.91, 2.93, 2.93, 2.98, 2.99, 3.01, 3.1, 3.35, 3.35, 3.38]}, "next_atom_beyond_those_A": 4.13, "Voronoi_volume_A3": 19.2, "from_the_nearest_Mo_site_A": 0.36, "Bader_charge_e": -0.33}, "emptiest_Mo_site_before_it_was_emptied": {"height_A": 2.61, "neighbours_A": {"Mo": [2.71, 2.71, 2.72, 2.73, 2.73, 2.73, 2.73, 2.76, 3.14, 3.14, 3.14, 3.14, 3.15, 3.19]}, "next_atom_beyond_those_A": 4.44, "Voronoi_volume_A3": 15.6}, "nearest_atom_to_that_site_now_A": 2.37, "Pb_to_that_A": 2.37, "over_the_lowest_form_eV": {"r²SCAN": 0.79}}, {"form": "G", "Pb": {"height_A": 1.28, "neighbours_A": {"Mo": [2.75, 2.82, 2.82, 2.83, 2.84, 2.86, 2.86, 2.87, 3.14, 3.14, 3.15, 3.16, 3.16]}, "next_atom_beyond_those_A": 3.73, "Voronoi_volume_A3": 17.2, "from_the_nearest_Mo_site_A": 0.09, "Bader_charge_e": -0.44}, "emptiest_Mo_site_before_it_was_emptied": {"height_A": 1.36, "neighbours_A": {"Mo": [2.69, 2.71, 2.71, 2.72, 2.73, 2.73, 2.77, 2.77, 3.13, 3.14, 3.14, 3.17, 3.17]}, "next_atom_beyond_those_A": 3.85, "Voronoi_volume_A3": 15.9}, "nearest_atom_to_that_site_now_A": 2.56, "Pb_to_that_A": 3.83, "over_the_lowest_form_eV": {"r²SCAN": 0.94}}, {"form": "H", "Pb": {"height_A": 2.57, "neighbours_A": {"Mo": [2.8, 2.81, 2.83, 2.83, 2.83, 2.84, 2.84, 2.85, 3.1, 3.13, 3.14, 3.15, 3.18, 3.19]}, "next_atom_beyond_those_A": 4.44, "Voronoi_volume_A3": 16.9, "from_the_nearest_Mo_site_A": 0.06, "Bader_charge_e": -0.38}, "emptiest_Mo_site_before_it_was_emptied": {"height_A": 1.36, "neighbours_A": {"Mo": [2.69, 2.71, 2.71, 2.72, 2.73, 2.73, 2.77, 2.77, 3.13, 3.14, 3.14, 3.17, 3.17]}, "next_atom_beyond_those_A": 3.85, "Voronoi_volume_A3": 15.9}, "nearest_atom_to_that_site_now_A": 2.59, "Pb_to_that_A": 4.4, "over_the_lowest_form_eV": {"r²SCAN": 1.26}}], "lowest_form_over_the_lowest_state_of_Pb_here_eV": {"r²SCAN": 1.78, "PBEsol": 1.71, "RPBE": 1.5}, "main_hops": [{"hop": 1, "between_forms": ["B", "C"], "atoms_that_move_A": [["Pb", 1.56]], "Pb_at_the_top": {"height_A": 1.25, "neighbours_A": {"Mo": [2.74, 2.74, 2.76, 2.78, 2.78, 2.87, 2.98]}, "next_atom_beyond_those_A": 3.35, "Voronoi_volume_A3": 20.4, "Bader_charge_e": -0.27}, "top_over_its_two_ends_eV": {"r²SCAN": [0.07, 0.07]}, "top_over_the_lowest_form_eV": {"r²SCAN": 0.1}}, {"hop": 2, "between_forms": ["D", "E"], "atoms_that_move_A": [["Pb", 1.89]], "Pb_at_the_top": {"height_A": 1.94, "neighbours_A": {"Mo": [2.74, 2.75, 2.75, 2.76, 2.78, 2.79]}, "next_atom_beyond_those_A": 3.34, "Voronoi_volume_A3": 20.6, "Bader_charge_e": -0.24}, "top_over_its_two_ends_eV": {"r²SCAN": [0.31, 0.29]}, "top_over_the_lowest_form_eV": {"r²SCAN": 0.6}}, {"hop": 3, "between_forms": ["G", "C"], "atoms_that_move_A": [["Mo", 2.46]], "Mo_at_the_top": {"height_A": 0.16, "neighbours_A": {"Mo": [2.56, 2.56]}, "next_atom_beyond_those_A": 2.86, "Voronoi_volume_A3": 20.0, "Bader_charge_e": 0.15}, "top_over_its_two_ends_eV": {"r²SCAN": [0.89, 1.8]}, "top_over_the_lowest_form_eV": {"r²SCAN": 1.84}}, {"hop": 4, "between_forms": ["F", "H"], "atoms_that_move_A": [["Mo", 2.62]], "Mo_at_the_top": {"height_A": 2.13, "neighbours_A": {"Mo": [2.59, 2.7, 2.72, 2.73, 2.74, 2.8, 3.09, 3.14], "Pb": [3.05]}, "next_atom_beyond_those_A": 3.47, "Voronoi_volume_A3": 18.9, "Bader_charge_e": 0.09}, "top_over_its_two_ends_eV": {"r²SCAN": [1.29, 0.82]}, "top_over_the_lowest_form_eV": {"r²SCAN": 2.08}}], "lowest_route_along_[1-10]": {"hops_in_a_repeat": 12, "repeat_A": {"[1-10]": 4.46, "[11-1]": 0.0}, "highest_hop": 4, "migration_barrier_eV": {"r²SCAN": 2.08, "PBEsol": 2.04, "RPBE": 1.98}}, "lowest_route_along_[11-1]": {"hops_in_a_repeat": 5, "repeat_A": {"[1-10]": 0.0, "[11-1]": 2.73}, "highest_hop": 3, "migration_barrier_eV": {"r²SCAN": 1.84, "PBEsol": 1.78, "RPBE": 1.75}}}, {"defect": "Pb as an interstitial, or on a site beside an interstitial Mo atom", "not_calculated": "The learned potential put this defect's forms, and any routes that it found, over 1 eV above another's."}], "result": {"in the perfect crystal": {"carried_in_r²SCAN_by": "Pb in place of Mo, with one Mo vacancy", "activation_energy_eV": {"r²SCAN": 3.96, "PBEsol": 3.8, "RPBE": 3.53}}, "along [1-10]": {"carried_in_r²SCAN_by": "Pb in place of Mo, with one Mo vacancy", "activation_energy_eV": {"r²SCAN": 3.86, "PBEsol": 3.76, "RPBE": 3.48}}, "along [11-1]": {"carried_in_r²SCAN_by": "Pb in place of Mo, with one Mo vacancy", "activation_energy_eV": {"r²SCAN": 3.62, "PBEsol": 3.49, "RPBE": 3.25}}, "segregation_energy_eV_negative_if_bound": {"r²SCAN": -0.4, "PBEsol": -0.37, "RPBE": -0.38}, "easiest_top_over_the_lowest_state_in_the_perfect_crystal_eV": {"r²SCAN": 3.21, "PBEsol": 3.12, "RPBE": 2.87}, "easiest_direction_less_the_perfect_crystal_eV": {"r²SCAN": -0.34, "PBEsol": -0.31, "RPBE": -0.28}, "agreement": "The methods agree on the sign. In r²SCAN, PBEsol and RPBE the activation energy is lower along the boundary. They span 0.06 eV, or 18% of the largest.", "with_the_segregation_energy_counted": {"about": "That difference plus the segregation energy is the change in the activation energy of the flux of Pb, while it's dilute and in equilibrium with the perfect crystal. A strongly bound one soon fills its sites, and then gains less.", "easiest_direction_less_the_perfect_crystal_eV": {"r²SCAN": -0.74, "PBEsol": -0.68, "RPBE": -0.66}, "agreement": "The methods agree on the sign. In r²SCAN, PBEsol and RPBE that flux has a lower activation energy along the boundary. They span 0.08 eV, or 11% of the largest."}, "log10_rates": {"about": "The common logarithm of (kT/h) exp(−E/kT), per second, with that activation energy as E. The prefactor is assumed, and entropies and correlation are left out, so it may be off by a few powers of ten.", "at_100_C": {"easiest direction": {"r²SCAN": -36.0, "PBEsol": -34.2, "RPBE": -31.0, "spread": 5.0}, "perfect crystal": {"r²SCAN": -40.6, "PBEsol": -38.4, "RPBE": -34.8, "spread": 5.8}}, "at_400_C": {"easiest direction": {"r²SCAN": -14.0, "PBEsol": -13.0, "RPBE": -11.2, "spread": 2.8}, "perfect crystal": {"r²SCAN": -16.5, "PBEsol": -15.3, "RPBE": -13.3, "spread": 3.2}}}}, "structures": {"of": "Pb in place of Mo, with one Mo vacancy, at the boundary, relaxed in r²SCAN", "cell_A": [[8.9117, 0.0, 0.0], [4.4559, 8.186, 0.0], [0.0, 0.0, 25.8702]], "boundary_at_z_A": 12.94, "symbols": "Mo Mo Mo Mo Mo Mo Mo Mo Mo Mo Mo Mo Mo Mo Mo Mo Mo Mo Mo Mo Mo Mo Mo Mo Mo Mo Mo Mo Mo Mo Mo Mo Mo Mo Mo Mo Mo Mo Mo Mo Mo Mo Mo Mo Mo Mo Mo Mo Mo Mo Mo Mo Mo Mo Mo Mo Mo Mo Mo Mo Mo Mo Mo Mo Mo Mo Mo Mo Mo Mo Mo Mo Mo Mo Mo Mo Mo Mo Mo Mo Mo Mo Mo Mo Mo Mo Mo Mo Mo Mo Mo Mo Mo Mo Mo Mo Mo Mo Mo Mo Mo Mo Mo Mo Mo Mo Mo Mo Mo Mo Mo Mo Mo Mo Mo Mo Mo Mo Pb", "lowest_form_A": [[2.23, 0.47, 0.0], [0.0, 2.27, 1.36], [0.0, 2.27, 24.51], [6.68, 0.47, 0.0], [4.46, 2.27, 1.36], [4.46, 2.27, 24.51], [6.68, 3.2, 0.0], [4.46, 5.0, 1.36], [4.46, 5.0, 24.51], [6.68, 5.92, 0.0], [4.46, 7.73, 1.36], [4.46, 7.73, 24.51], [11.14, 3.2, 0.0], [8.91, 5.0, 1.36], [8.91, 5.0, 24.51], [11.14, 5.92, 0.0], [8.91, 7.73, 1.36], [8.91, 7.73, 24.51], [2.23, 1.38, 2.62], [-0.0, 0.45, 3.91], [2.22, 2.28, 5.18], [-0.0, 1.37, 6.47], [2.23, 0.47, 7.77], [-0.0, 2.27, 9.08], [2.22, 1.38, 10.33], [2.27, 2.3, 12.96], [2.21, 1.35, 15.54], [-0.0, 2.24, 16.79], [2.23, 0.46, 18.1], [-0.0, 1.36, 19.4], [2.22, 2.27, 20.69], [-0.0, 0.44, 21.96], [2.23, 1.37, 23.26], [6.68, 1.38, 2.62], [4.45, 0.45, 3.9], [6.68, 2.28, 5.18], [4.45, 1.37, 6.48], [6.68, 0.47, 7.77], [4.45, 2.28, 9.04], [6.68, 1.38, 10.33], [4.45, 0.46, 11.57], [6.63, 2.3, 12.96], [4.45, 0.44, 14.32], [6.69, 1.35, 15.54], [4.45, 2.27, 16.83], [6.68, 0.46, 18.1], [4.45, 1.35, 19.39], [6.68, 2.27, 20.69], [4.45, 0.44, 21.97], [6.68, 1.37, 23.26], [6.68, 4.1, 2.61], [4.46, 3.18, 3.9], [6.68, 5.01, 5.18], [4.45, 4.1, 6.48], [6.69, 3.2, 7.76], [4.45, 5.01, 9.04], [6.68, 4.1, 10.31], [4.45, 3.19, 11.58], [6.67, 4.98, 12.95], [4.45, 3.21, 14.3], [6.68, 4.07, 15.56], [4.45, 5.0, 16.83], [6.69, 3.18, 18.11], [4.45, 4.08, 19.39], [6.68, 5.0, 20.69], [4.45, 3.17, 21.97], [6.68, 4.1, 23.26], [6.68, 6.83, 2.61], [4.45, 5.91, 3.9], [6.68, 7.73, 5.18], [4.45, 6.84, 6.49], [6.68, 5.93, 7.76], [4.45, 7.74, 9.06], [6.65, 6.83, 10.34], [4.45, 5.87, 11.58], [6.86, 7.64, 12.97], [4.45, 5.93, 14.31], [6.65, 6.81, 15.54], [4.45, 7.74, 16.81], [6.68, 5.91, 18.11], [4.45, 6.83, 19.38], [6.68, 7.72, 20.69], [4.45, 5.9, 21.97], [6.68, 6.83, 23.26], [11.14, 4.1, 2.61], [8.91, 3.18, 3.9], [11.14, 5.01, 5.18], [8.91, 4.1, 6.49], [11.13, 3.2, 7.76], [8.91, 5.04, 9.04], [11.14, 4.1, 10.32], [8.9, 3.32, 11.57], [11.14, 4.98, 12.95], [8.9, 3.18, 14.3], [11.13, 4.07, 15.56], [8.91, 5.0, 16.83], [11.13, 3.18, 18.11], [8.91, 4.08, 19.39], [11.14, 5.0, 20.69], [8.91, 3.18, 21.97], [11.14, 4.1, 23.26], [11.14, 6.83, 2.61], [8.91, 5.91, 3.9], [11.14, 7.73, 5.19], [8.91, 6.83, 6.47], [11.14, 5.92, 7.76], [8.91, 7.74, 9.04], [11.16, 6.83, 10.34], [8.9, 5.94, 11.56], [10.95, 7.64, 12.97], [8.9, 5.84, 14.31], [11.16, 6.81, 15.54], [8.91, 7.71, 16.83], [11.14, 5.91, 18.11], [8.91, 6.81, 19.4], [11.14, 7.72, 20.69], [8.91, 5.9, 21.97], [11.14, 6.83, 23.26], [-0.01, 0.55, 12.25]], "top_of_the_easiest_route_A": [[2.23, 0.47, 0.0], [0.0, 2.27, 1.36], [0.0, 2.27, 24.51], [6.68, 0.47, 0.0], [4.46, 2.27, 1.36], [4.46, 2.27, 24.51], [6.68, 3.2, 0.0], [4.46, 5.0, 1.36], [4.46, 5.0, 24.51], [6.68, 5.92, 0.0], [4.46, 7.73, 1.36], [4.46, 7.73, 24.51], [11.14, 3.2, 0.0], [8.91, 5.0, 1.36], [8.91, 5.0, 24.51], [11.14, 5.92, 0.0], [8.91, 7.73, 1.36], [8.91, 7.73, 24.51], [2.22, 1.38, 2.62], [-0.0, 0.46, 3.91], [2.23, 2.3, 5.18], [-0.0, 1.4, 6.46], [2.24, 0.5, 7.75], [-0.0, 2.33, 9.06], [2.29, 1.43, 10.29], [2.24, 2.22, 12.96], [-0.0, 0.39, 14.38], [2.23, 1.32, 15.57], [-0.0, 2.25, 16.84], [2.22, 0.42, 18.12], [-0.0, 1.33, 19.4], [2.23, 2.25, 20.69], [-0.0, 0.44, 21.97], [2.23, 1.36, 23.26], [6.68, 1.38, 2.62], [4.46, 0.46, 3.9], [6.68, 2.3, 5.18], [4.45, 1.39, 6.48], [6.67, 0.5, 7.75], [4.45, 2.33, 9.03], [6.62, 1.43, 10.29], [4.45, 0.53, 11.56], [6.66, 2.22, 12.96], [4.45, 0.4, 14.3], [6.67, 1.32, 15.57], [4.45, 2.23, 16.83], [6.68, 0.42, 18.12], [4.45, 1.34, 19.4], [6.68, 2.25, 20.69], [4.45, 0.43, 21.97], [6.68, 1.36, 23.26], [6.68, 4.11, 2.61], [4.45, 3.19, 3.9], [6.68, 5.03, 5.19], [4.45, 4.13, 6.48], [6.69, 3.24, 7.76], [4.45, 5.05, 9.08], [6.63, 4.16, 10.36], [4.45, 3.26, 11.61], [6.74, 4.88, 12.98], [4.45, 3.18, 14.29], [6.65, 4.05, 15.56], [4.45, 4.96, 16.83], [6.68, 3.15, 18.12], [4.46, 4.07, 19.39], [6.68, 4.98, 20.69], [4.45, 3.16, 21.97], [6.68, 4.09, 23.26], [6.68, 6.84, 2.61], [4.45, 5.92, 3.9], [6.68, 7.75, 5.18], [4.46, 6.85, 6.46], [6.69, 5.95, 7.77], [4.45, 7.74, 8.95], [6.65, 6.84, 10.37], [4.45, 5.99, 12.77], [6.78, 7.65, 13.0], [6.65, 6.75, 15.53], [4.45, 7.67, 16.82], [6.68, 5.89, 18.11], [4.46, 6.8, 19.41], [6.68, 7.71, 20.7], [4.45, 5.88, 21.97], [6.68, 6.82, 23.26], [11.14, 4.11, 2.61], [8.91, 3.19, 3.9], [11.14, 5.03, 5.19], [8.91, 4.12, 6.49], [11.13, 3.24, 7.76], [8.91, 5.07, 9.06], [11.18, 4.15, 10.36], [8.91, 3.32, 11.57], [11.07, 4.88, 12.98], [8.91, 3.12, 14.32], [11.16, 4.05, 15.56], [8.91, 4.96, 16.84], [11.14, 3.15, 18.12], [8.91, 4.07, 19.41], [11.14, 4.98, 20.69], [8.91, 3.16, 21.97], [11.14, 4.09, 23.26], [11.14, 6.84, 2.61], [8.91, 5.92, 3.91], [11.14, 7.75, 5.19], [8.91, 6.85, 6.47], [11.13, 5.95, 7.77], [8.91, 7.76, 9.05], [11.17, 6.84, 10.37], [8.91, 5.97, 11.57], [11.04, 7.65, 13.0], [8.91, 5.85, 14.33], [11.16, 6.75, 15.53], [8.91, 7.69, 16.84], [11.14, 5.89, 18.11], [8.91, 6.79, 19.4], [11.14, 7.71, 20.7], [8.91, 5.89, 21.97], [11.14, 6.82, 23.26], [-0.0, 0.44, 11.61]]}, "run_times": ["search for forms and paths on the learned potential PET-MAD, 13 runs (119 to 129 atoms): 1 to 4,448 s each on 8 vCPUs (AMD EPYC 9755).", "search for forms and paths on the learned potential PET-MAD, 2 runs (119 to 121 atoms): 784 to 6,096 s each on 16 vCPUs (AMD EPYC 9755).", "force constants on the learned potential PET-MAD, from which DFT's optimiser starts, 7 runs (119 to 120 atoms): 39 to 172 s each on 8 vCPUs (AMD EPYC 9755).", "r²SCAN relaxations of forms, paths and saddles in the DFT code, 9 runs (119 to 120 atoms): 22 to 100 s each on one H100.", "r²SCAN single point, with a search for lower electronic states, in the DFT code, 18 runs (119 to 128 atoms): 32 to 58 s each on one H100.", "PBEsol stresses of the perfect crystal, for its lattice, in the DFT code (1 atoms): 5 s on 16 vCPUs (AMD EPYC).", "PBEsol single point, with a search for lower electronic states, in the DFT code, 8 runs (119 to 128 atoms): 19 to 32 s each on one H100.", "RPBE stresses of the perfect crystal, for its lattice, in the DFT code (1 atoms): 4 s on 16 vCPUs (AMD EPYC).", "RPBE single point, with a search for lower electronic states, in the DFT code, 8 runs (119 to 128 atoms): 16 to 37 s each on one H100.", "r²SCAN single point, with a search for lower electronic states, in the DFT code (120 atoms): 39 s on one H200.", "PBEsol single point, with a search for lower electronic states, in the DFT code (120 atoms): 22 s on one H200.", "RPBE single point, with a search for lower electronic states, in the DFT code (120 atoms): 23 s on one H200.", "r²SCAN relaxations of forms, paths and saddles in the DFT code, 5 runs (127 to 128 atoms): 329 to 1,185 s each on 8 vCPUs (AMD EPYC 9755).", "r²SCAN single point, with a search for lower electronic states, in the DFT code (128 atoms): 265 s on 16 vCPUs (AMD EPYC).", "PBEsol single point, with a search for lower electronic states, in the DFT code (128 atoms): 143 s on 16 vCPUs (AMD EPYC).", "RPBE single point, with a search for lower electronic states, in the DFT code (128 atoms): 108 s on 16 vCPUs (AMD EPYC)."]}